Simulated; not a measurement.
{"what": "The passage of one H atom through monolayer 1H-WSe₂ with two Se vacancies, one in each face and as close as they can be.", "series": ["Non-metal atoms through monolayer 1H-WSe₂ with two Se vacancies, one in each face and as close as they can be (the atom changes)", "H atoms through openings in monolayer 1H-WSe₂ (the opening changes)", "H atoms through sheets with two chalcogen vacancies, one in each face and as close as they can be (the sheet changes)"], "method": "Plane-wave PAW DFT in VASP 6.6.1, with Gaussian smearing of 0.01 eV, and a correction of the energy for the cell's dipole. Structures, and every value that names no other method, are from r²SCAN+rVV10 on Γ alone, at its own lattice constant. Structures, paths and vibrations are on quicker settings (450 eV, coarser grids and softer datasets), and the values under energies are single points at 500 eV. At each minimum and top the next lower total moment was tried too. So was the next higher, if the free guest and the empty sheet have that much, if moments were opposed, or if the gap for turning a spin was under 1.2 eV. Where a low-lying state had two or more unpaired electrons on separate atoms, one start with those opposed was tried as well. The values of HSE06+D3(BJ), rev-vdW-DF2, RPBE+D3(0) are single points at those structures, from r²SCAN+rVV10's lowest spin state and any of another total within 0.4 eV, and not their own minima or saddles. D3 is added by the library dftd3, with no three-body term. Each value under energies includes the change that r²SCAN+rVV10 gave on a shifted 2×2 k-mesh. The periodic cell is neutral, with one guest, and the sheet free-standing, with no substrate or field. Spin is collinear, with no spin–orbit coupling. Energies are static, with no zero-point or thermal terms, except where they say so.", "search": "The learned potential PET-MAD-S 1.6 proposed the structures: it dropped the atom on up to ten spots of each face (or of one, where they're alike) and put it at 16 random places in the sheet, all within 2.5 Å of the defect's middle, and relaxed 3 ways through, of which 1 had its minima relaxed in DFT. The minima and tops given here were then relaxed in r²SCAN+rVV10, with every atom free and the cell fixed, by our own optimiser. A hop's images were roughly relaxed across it, each with a spring to its proposed place, and its saddle was then converged with no spring. A saddle's order was tested only in the guest's own vibrations. The atom was also dropped into the widest channel in r²SCAN+rVV10 itself, and straight over the potential's best landing if that lay within the sheet and no other drop had reached it. The path is the lowest over all those hops, which may be joined through copies by symmetry. Hops that looked far lower than the highest weren't climbed. No path was tried on which the atom stays behind in place of one of the sheet's, or carries one away, so a lower route may exist.", "lab_check": "This kind missed its only measured barrier: r²SCAN+rVV10 gives 4.2 eV for H through flat graphene, four times the 1.0 eV that one lab infers for it (Sun et al., arXiv:1912.09220), perhaps of another process. H's binding to graphene is within 3% of a value inferred from its lifetime on graphite, and Si's bond in graphene's vacancy within 4% of its imaged length. Six of seven observed sites or moments are right. The exception is H on h-BN, which is seen on B in a thin film, and here rests unbonded. Nothing is checked for the chalcogenides, or for a barrier at a defect.", "known_errors": "The search can miss a lower path or minimum. Two random cases that were searched again, harder and from another seed, gave the same within 1 meV, which is too few to say how often. The cell's size is still untested for atoms. The other functionals are at the main one's lattice constant, so part of their spread is strain. In graphene and h-BN, RPBE gains about 0.8 eV for each Å by which the sheet's bonds lengthen in all, which can be most of a low barrier, and rev-vdW-DF2 a third of that. ", "definitions": "A minimum counts if the guest has pulled none of the sheet's atoms from its place and lies within 3.3 Å of the defect's axis, or else only where no other was found. A landing is the lowest such one that an atom dropped from that side relaxed into, which can lie within the sheet, or any lower one on the paths at over 2.2 Å from the middle on that side, if the way from there has the same top. A barrier is the path's top over that landing, so it leaves out the energy to get away again afterwards. The binding energy is the free atom's and the empty sheet's, less that of the deepest minimum that counts, which needn't lie on the path. A height is over the sheet's middle plane, as that lies about the atom.", "empty_sheet": {"cell": "W27Se52", "lattice_constant_A": 3.304, "faces_are_alike": true, "widest_straight_channel_radius_to_the_nuclei_A": 1.79, "cell_moment_muB": 0, "gap_between_the_cells_levels_at_Γ_eV": {"r²SCAN+rVV10": 1.29, "HSE06+D3(BJ)": 1.69}, "about": "It was relaxed from the lowest form that an earlier search, in our DFT code, had found from starts near the plain cut. One whose atoms have hopped to other sites could be lower.", "largest_move_as_the_opening_relaxed_A": 0.29}, "free_atom_moment_muB": {"r²SCAN+rVV10": 1.0, "HSE06+D3(BJ)": 1.0, "rev-vdW-DF2": 1.0, "RPBE+D3(0)": 1.0}, "outcome": "In r²SCAN+rVV10 the top lies 2.0 eV under the free atom, so the barrier and any rate are only those of moving between two bound sites, and not of getting free. In r²SCAN+rVV10 the opening holds the atom 2.1 eV more tightly than the perfect sheet's face does, so getting away costs more than passing.", "energies": {"barrier_from_above_eV": {"r²SCAN+rVV10": 0.5, "HSE06+D3(BJ)": 0.51, "rev-vdW-DF2": 0.5, "RPBE+D3(0)": 0.55}, "binding_energy_eV": {"r²SCAN+rVV10": 2.53, "HSE06+D3(BJ)": 2.6, "rev-vdW-DF2": 2.51, "RPBE+D3(0)": 2.35}, "top_over_the_free_atom_eV": {"r²SCAN+rVV10": -2.03, "HSE06+D3(BJ)": -2.09, "rev-vdW-DF2": -2.01, "RPBE+D3(0)": -1.79}, "deepest_minimum_over_half_a_molecule_of_H₂_eV": {"r²SCAN+rVV10": -0.2, "HSE06+D3(BJ)": -0.34, "rev-vdW-DF2": -0.09, "RPBE+D3(0)": -0.06}, "top_over_half_a_molecule_of_H₂_eV": {"r²SCAN+rVV10": 0.3, "HSE06+D3(BJ)": 0.16, "rev-vdW-DF2": 0.41, "RPBE+D3(0)": 0.49}, "deepest_minimum_over_an_adatom_on_the_perfect_sheet_eV": {"r²SCAN+rVV10": -2.15, "HSE06+D3(BJ)": -2.3, "rev-vdW-DF2": -2.02, "RPBE+D3(0)": -1.97}, "top_over_an_adatom_on_the_perfect_sheet_eV": {"r²SCAN+rVV10": -1.65, "HSE06+D3(BJ)": -1.8, "rev-vdW-DF2": -1.52, "RPBE+D3(0)": -1.42}}, "agreement": {"barrier_from_above": "The 4 functionals span 0.050 eV (10% of r²SCAN+rVV10's value), and agree on the sign.", "binding_energy": "The 4 functionals span 0.25 eV (10% of r²SCAN+rVV10's value), and agree on the sign.", "top_over_the_free_atom": "The 4 functionals span 0.30 eV (15% of r²SCAN+rVV10's value), and agree on the sign."}, "the_guest's_vibrations_per_cm": {"about": "Harmonic, and negative where imaginary. The sheet is held still, so the top's lowest, which is taken as the one along the path, can be real. Those under about 100, or 200 for H, are within the noise.", "at_the_landing_from_above": [813, 999, 1216], "at_the_top": [-756, 1666, 1934]}, "what_zero_point_energy_would_add_to_the_barrier_eV": 0.04, "rates": {"about": "Passages a second of an atom at the upper landing, by harmonic transition-state theory with no tunnelling: the prefactor times exp(−barrier/kT). The prefactor has only the guest's own vibrations and zero-point energy, with the sheet held still and soft or imaginary modes taken as at least 50 cm⁻¹, so it's rough, by a factor of ten or more. It leaves out getting away on the far side, and the atom's leaving, pairing or etching the sheet by easier ways.", "at_25_C": {"log10_of_the_prefactor_per_s": 12.2, "log10_of_the_rate_per_s": {"r²SCAN+rVV10": 3.7, "HSE06+D3(BJ)": 3.6, "rev-vdW-DF2": 3.7, "RPBE+D3(0)": 2.9}, "spread_in_decades": 0.8}, "at_400_C": {"log10_of_the_prefactor_per_s": 12.7, "log10_of_the_rate_per_s": {"r²SCAN+rVV10": 9.0, "HSE06+D3(BJ)": 8.9, "rev-vdW-DF2": 9.0, "RPBE+D3(0)": 8.6}, "spread_in_decades": 0.4}}, "landing_from_above": {"height_A": 1.01, "nearest_neighbours_A": {"W": [1.92, 1.97, 1.99]}, "moment_in_the_guest's_paw_sphere_muB": 0.0, "guest_bader_charge_e": -0.44, "largest_move_of_a_sheet_atom_A": 0.14, "cell_moment_muB": {"r²SCAN+rVV10": 1.0, "HSE06+D3(BJ)": 1.0, "rev-vdW-DF2": 1.0, "RPBE+D3(0)": 1.0}, "gap_between_the_cells_levels_at_Γ_eV": {"r²SCAN+rVV10": 0.47, "HSE06+D3(BJ)": 0.9}}, "top_of_the_path": {"height_A": 0.0, "nearest_neighbours_A": {"W": [1.79, 1.8, 1.8]}, "moment_in_the_guest's_paw_sphere_muB": 0.0, "guest_bader_charge_e": -0.68, "largest_move_of_a_sheet_atom_A": 0.27, "cell_moment_muB": {"r²SCAN+rVV10": 1.0, "HSE06+D3(BJ)": 1.0, "rev-vdW-DF2": 1.0, "RPBE+D3(0)": 1.0}, "gap_between_the_cells_levels_at_Γ_eV": {"r²SCAN+rVV10": 0.45, "HSE06+D3(BJ)": 0.88}, "energy_of_deforming_the_sheet_alone_eV": 0.72}, "path": {"about": "From above to below, in r²SCAN+rVV10 on the quicker settings and the coarser mesh. Energies count from the landing from above, and the images' include the smearing's entropy. Images are only roughly relaxed, on springs, and can lie a few per cent over a saddle. Of two humps in a hop that mirror each other only one was climbed.", "steps": [{"minimum_eV": 0.0, "height_A": 1.01, "nearest_neighbours_A": {"W": [1.92, 1.97, 1.99]}}, {"hop": "climbed", "top_eV": 0.49, "images_height_A": [1.01, 0.49, 0.0, -0.5, -1.02], "images_eV": [0.0, 0.29, 0.49, 0.28, 0.0], "images_cell_moment_muB": [1.0, 1.0, 1.0, 1.0, 1.0]}, {"minimum_eV": 0.0, "height_A": -1.01, "nearest_neighbours_A": {"W": [1.92, 1.97, 1.99]}}], "crosses_this_far_from_the_axis_A": 0.1}, "structures": {"about": "Cartesian positions in Å, from r²SCAN+rVV10, of the guest and then of 24 of the sheet's atoms about its way.", "cell": [[14.869, 8.585, 0.0], [-14.869, 8.585, 0.0], [0.0, 0.0, 17.0]], "empty": ["W 3.25 -1.88 0.00", "W 1.40 0.81 0.00", "Se 3.16 0.02 1.65", "Se 3.16 0.02 -1.65", "W 4.90 0.95 0.00", "W -1.40 0.81 0.00", "W -3.28 3.76 0.00", "Se -1.60 2.73 1.65", "Se -1.60 2.73 -1.65", "W 0.00 3.75 0.00", "Se 1.60 2.73 1.65", "Se 1.60 2.73 -1.65", "W 3.28 3.76 0.00", "W -1.62 -4.72 0.00", "W -3.25 -1.88 0.00", "Se -1.56 -2.75 1.65", "Se -1.56 -2.75 -1.65", "W 1.62 -4.72 0.00", "W 0.00 -1.62 0.00", "Se 1.56 -2.75 1.65", "Se 1.56 -2.75 -1.65", "W -4.90 0.95 0.00", "Se -3.16 0.02 1.65", "Se -3.16 0.02 -1.65"], "landing_from_above": ["H -0.02 -0.01 1.01", "W 3.25 -1.90 0.00", "W 1.38 0.85 0.02", "Se 3.16 0.01 1.65", "Se 3.15 0.01 -1.64", "W 4.89 0.95 0.01", "W -1.41 0.94 0.01", "W -3.28 3.79 0.00", "Se -1.62 2.80 1.68", "Se -1.61 2.78 -1.67", "W -0.01 3.78 0.01", "Se 1.59 2.76 1.67", "Se 1.58 2.74 -1.65", "W 3.26 3.77 0.01", "W -1.62 -4.73 0.00", "W -3.24 -1.88 0.00", "Se -1.56 -2.78 1.64", "Se -1.57 -2.77 -1.65", "W 1.64 -4.74 0.00", "W 0.07 -1.72 0.00", "Se 1.60 -2.81 1.67", "Se 1.60 -2.79 -1.67", "W -4.90 0.96 0.00", "Se -3.17 0.03 1.64", "Se -3.16 0.03 -1.64"], "top_of_the_path": ["H 0.00 -0.09 0.00", "W 3.23 -1.90 0.00", "W 1.43 0.99 0.00", "Se 3.15 0.02 1.64", "Se 3.15 0.02 -1.64", "W 4.89 0.95 0.00", "W -1.43 0.99 0.00", "W -3.27 3.79 0.00", "Se -1.60 2.81 1.69", "Se -1.60 2.81 -1.68", "W 0.00 3.80 0.00", "Se 1.60 2.81 1.68", "Se 1.60 2.81 -1.68", "W 3.27 3.79 0.00", "W -1.64 -4.76 0.00", "W -3.23 -1.90 0.00", "Se -1.60 -2.83 1.67", "Se -1.60 -2.83 -1.67", "W 1.64 -4.76 0.00", "W 0.00 -1.88 0.00", "Se 1.60 -2.83 1.68", "Se 1.60 -2.83 -1.67", "W -4.89 0.95 0.00", "Se -3.15 0.02 1.64", "Se -3.15 0.02 -1.64"]}, "run_times": ["r²SCAN+rVV10 relaxations of the perfect sheet's unit in VASP, at eight lattice constants (3 atoms): 619 s on 32 vCPUs (AMD EPYC).", "r²SCAN+rVV10 relaxation in VASP, with any trials of other spin states, 6 runs (79 to 80 atoms): 591 to 4,526 s each on 32 vCPUs (AMD EPYC, Intel Xeon).", "a search for resting places and paths, by the learned potential PET-MAD-S 1.6 (80 atoms): 607 s on 8 vCPUs (AMD EPYC).", "r²SCAN+rVV10 relaxation of one image across its path, in VASP, 6 runs (80 atoms): 2,353 to 5,617 s each on 16 vCPUs (AMD EPYC, Intel Xeon).", "r²SCAN+rVV10 search for a saddle in VASP, with the guest's vibrations and any trials of other spin states there, 2 runs (80 atoms): 3,547 to 3,754 s each on 32 vCPUs (AMD EPYC).", "single points in VASP, with any trials of other spin states, by r²SCAN+rVV10, rev-vdW-DF2, RPBE+D3(0), 3 runs (79 to 80 atoms): 3,342 to 13,663 s each on 16 vCPUs (AMD EPYC, Intel Xeon).", "single points in VASP, with any trials of other spin states, by r²SCAN+rVV10, HSE06+D3(BJ), 3 runs (79 to 80 atoms): 3,016 to 9,365 s each on 32 vCPUs (AMD EPYC, Intel Xeon).", "single points in VASP, with any trials of other spin states, by r²SCAN+rVV10 (79 atoms): 4,561 s on 16 vCPUs (Intel Xeon).", "the guest's vibrations by finite differences, in r²SCAN+rVV10, in VASP (80 atoms): 3,087 s on 16 vCPUs (AMD EPYC).", "single points in VASP, with any trials of other spin states, by r²SCAN+rVV10, rev-vdW-DF2, RPBE+D3(0), 2 runs (1 to 2 atoms): 279 to 470 s each on 8 vCPUs (AMD EPYC).", "single points in VASP, with any trials of other spin states, by r²SCAN+rVV10, HSE06+D3(BJ), 2 runs (1 to 2 atoms): 165 to 355 s each on 8 vCPUs (AMD EPYC).", "single points in VASP, with any trials of other spin states, by r²SCAN+rVV10 (1 atoms): 94 s on 8 vCPUs (AMD EPYC).", "r²SCAN+rVV10 relaxation in VASP, with any trials of other spin states (2 atoms): 126 s on 8 vCPUs (AMD EPYC)."]}